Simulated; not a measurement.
{"formula": "LaIrCl", "space_group": "P-3m1", "property": "relaxed structure and formation energy", "method": {"name": "r²SCAN+rVV10", "program": "dft", "known_error": "On layered crystals in our tests, it missed measured formation enthalpies by 0.08 eV per atom and volumes by 1.9% on average. Its competing phases and elements may have used any of our builds. Put on one zero, their energies agreed within 0.13 meV per atom in nine of ten, but about one magnetic run in fifty ended in another state."}, "notes": ["The values with spin–orbit coupling rest on a further run, with no atom moved. All the others leave it out.", "The hull is built from a list of measured and predicted phases of these elements, in the same method. Most of those were relaxed by a learned potential and then loosely by DFT, which in a few left the potential's cell as it was.", "In our tests the cohesive energies of 22 transition metals missed by 0.4 eV per atom on average, and a compound carries its elements' errors in proportion.", "The states at the Fermi level are averaged over about 0.1 eV.", "The formation energy is relative to double hcp La, fcc Ir and Cl₂ molecules."], "structure": {"cell": {"a": 4.327, "c": 9.9}, "sites": [["La", "2c", 0, 0, 0.1951], ["Ir", "2d", "1/3", "2/3", 0.0061], ["Cl", "2d", "1/3", "2/3", 0.6377]], "relaxed_in": "r²SCAN+rVV10", "before_relaxation": {"source": "a calculated one from the Alexandria database", "space_group": "C2/m", "cell": {"a": 7.553, "b": 4.365, "c": 10.715, "beta": 91.84}, "sites": [["La", "4i", 0.0083, 0, 0.1811], ["Ir", "4i", 0.3335, 0, 0.0051], ["Cl", "4i", 0.3182, 0, 0.6637]]}}, "values": {"formation_energy_eV_per_atom": -1.668, "energy_above_hull_meV_per_atom": 52, "cohesive_energy_eV_per_atom": 6.05, "band_gap_eV": 0.0, "states_at_fermi_level_per_eV_per_atom": 0.22, "unenhanced_sommerfeld_coefficient_mJ_per_K2_per_mol_of_atoms": 0.52, "density_g_per_cm3": 7.58, "volume_Å3_per_atom": 26.75, "magnetic_order": "none", "formation_energy_with_spin_orbit_eV_per_atom": -1.661, "band_gap_with_spin_orbit_eV": 0.0, "states_at_fermi_level_with_spin_orbit_per_eV_per_atom": 0.26, "dimensions_of_bonding": 2, "is_polar": false, "nearest_neighbours_Å": {"Ir–Ir": 2.5, "La–Cl": 3.0}, "neighbours": {"La": "3 Cl at 3.00 Å, 6 Ir (3 at 3.12 and 3 at 3.20 Å) and 1 La at 3.86 Å", "Ir": "3 Ir at 2.50 Å and 6 La (3 at 3.12 and 3 at 3.20 Å)", "Cl": "3 La at 3.00 Å"}, "lowest_mixture_of_other_formulas": [{"formula": "La6IrCl11", "space_group": "C2/m", "share_of_atoms": 0.545, "formation_energy_eV_per_atom": -2.513, "structure_is_by_analogy": true}, {"formula": "LaIr2", "space_group": "Fd-3m", "share_of_atoms": 0.455, "formation_energy_eV_per_atom": -0.768, "structure_is_from": "the Materials Project"}], "energy_above_that_mixture_meV_per_atom": 52}, "notes_on_the_results": {"notes": ["DFT reaches this structure both by itself and after a learned potential has taken the relaxation's first steps. No distortion of lower symmetry was looked for, except any that an order of spins or orbitals brings, so the crystal may be unstable against one.", "The crystal's relaxation began in space group C2/m with 6 atoms in the primitive cell, and ended within 0.03 Å of the higher symmetry of space group P-3m1.", "Through its 3 Cl, La shares corners with 6 La (La–Cl–La 92°). That count leaves out Ir.", "The strongest bonds, judged by their lengths, form layers, and the shortest contact between those is Cl–Cl at 3.70 Å.", "No other structure of this formula was found to lie lower.", "No lower state came from starting with parallel or opposed spins.", "It has no gap, as the valence and conduction bands overlap, by at least 0.39 eV.", "With spin–orbit coupling it has no gap, as the valence and conduction bands overlap by at least 0.40 eV. Without it there is none, as they overlap by at least 0.39 eV. The two overlaps come from different k-points, so a change in them needn't all be the coupling's."]}, "run_times": {"relaxation_and_ground_state": ["The learned potential PET-MAD, first guess at the structure, which DFT may not use (6 atoms): 23 s on 4 vCPUs (Intel Xeon).", "r²SCAN+rVV10 single point, 7 runs (6 atoms): from 9 s (192 k-points, light settings) to 31 s (54 k-points, spin-polarised) on 4 vCPUs (Intel Xeon), summing to 2.0 min.", "r²SCAN+rVV10 single point, 3 runs (12 atoms, 96 k-points, spin-polarised, light settings): 13 to 20 s each on 16 vCPUs (Intel Xeon), summing to 46 s.", "r²SCAN+rVV10 relaxation, 4 runs (6 atoms): from 5 s (120 k-points, 2 steps) to 22 s (243 k-points, 5 steps) on 16 vCPUs, summing to 55 s.", "r²SCAN+rVV10 relaxation (6 atoms, 72 k-points, 6 steps): 42 s on 4 vCPUs (Intel Xeon).", "r²SCAN+rVV10 single point with band energies, 2 runs (6 atoms, 288 k-points): 10 s (bands at 396 k-points) and 34 s (bands at 1,378 k-points) on 16 vCPUs (Intel Xeon).", "r²SCAN+rVV10 single point with band energies, 2 runs (6 atoms, 288 k-points): 17 s (bands at 11 k-points) and 19 s (bands at 31 k-points) on 4 vCPUs (Intel Xeon).", "r²SCAN+rVV10 single point with density of states (6 atoms, 144 k-points, 1,152-point k-mesh for the density of states): 8 s on 16 vCPUs (Intel Xeon).", "r²SCAN+rVV10+SOC single point with density of states (6 atoms, 144 k-points, 1,152-point k-mesh for the density of states): 43 s on 16 vCPUs (Intel Xeon).", "r²SCAN+rVV10+SOC single point with band energies (6 atoms, 144 k-points, bands at 13 k-points): 9 s on 16 vCPUs (Intel Xeon).", "Together these used 70 vCPU-minutes."]}}